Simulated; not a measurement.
{"formula": "CsLiGa2I8", "space_group": "R-3", "property": "relaxed structure and formation energy", "method": {"name": "r²SCAN+rVV10", "program": "our DFT code"}, "notes": ["A learned potential took the relaxation's first steps, and DFT finished it. No distortion of lower symmetry was looked for, except any that an order of spins or orbitals brings, so the crystal may be unstable against one.", "The values with spin–orbit coupling rest on a further run, with no atom moved. All the others leave it out. In our tests on six compounds, our DFT code and VASP differed by 0.01 eV per atom on average in the coupling's effect on the formation energy.", "The hull is built from a list of measured and predicted phases of these elements, in the same method. Most of those were relaxed by a learned potential and then loosely by DFT, which in a few left the potential's cell as it was.", "A label such as I1 counts that element's sites, in the structure's order.", "The formation energy is relative to bcc Cs, bcc Li, α-Ga and solid I₂.", "Our list of phases has no other structure of this formula, so none was compared.", "The gap of a halide in r²SCAN+rVV10 is typically 25 to 35% too narrow, by our tests.", "With spin–orbit coupling a gap in r²SCAN+rVV10 is usually too narrow, so it needn't be nearer the real one than the gap without."], "structure": {"cell": {"a": 7.231, "c": 30.879}, "sites": [["Cs", "3a", 0, 0, 0], ["Li", "3b", 0, 0, 0.5], ["Ga", "6c", 0, 0, 0.2488], ["I", "6c", 0, 0, 0.3315], ["I", "18f", -0.0088, 0.332, 0.4432]], "relaxed_in": "r²SCAN+rVV10", "before_relaxation": {"source": "a calculated one from the Alexandria database", "space_group": "R-3", "cell": {"a": 7.44, "c": 32.45}, "sites": [["Cs", "3a", 0, 0, 0], ["Li", "3b", 0, 0, 0.5], ["Ga", "6c", 0, 0, 0.2469], ["I", "6c", 0, 0, 0.3266], ["I", "18f", 0.0004, 0.3327, 0.4439]]}}, "values": {"formation_energy_eV_per_atom": -0.942, "energy_above_hull_meV_per_atom": 2, "cohesive_energy_eV_per_atom": 2.62, "band_gap_eV": 2.96, "gap_is_direct": false, "least_direct_gap_eV": 3.03, "density_g_per_cm3": 4.61, "volume_Å3_per_atom": 38.84, "magnetic_order": "none", "formation_energy_with_spin_orbit_eV_per_atom": -0.929, "band_gap_with_spin_orbit_eV": 2.67, "least_direct_gap_with_spin_orbit_eV": 2.87, "dimensions_of_bonding": 3, "is_polar": false, "nearest_neighbours_Å": {"Ga–I": 2.55, "Li–I": 3.0, "Cs–I": 4.13}, "neighbours": {"Cs": "12 I (6 at 4.13 and 6 at 4.18 Å) [CsI₁₂ cuboctahedron]", "Li": "6 I at 3.00 Å [LiI₆ octahedron]", "Ga": "4 I (1 at 2.55 and 3 at 2.57 Å) [GaI₄ tetrahedron]", "I1": "1 Ga at 2.55 Å and 3 Cs at 4.18 Å", "I2": "1 Ga at 2.57 Å, 1 Li at 3.00 Å and 1 Cs at 4.13 Å"}, "lowest_mixture_of_other_formulas": [{"formula": "CsGaI4", "space_group": "P2_1/c", "share_of_atoms": 0.5, "formation_energy_eV_per_atom": -1.044, "structure_is_by_analogy": true}, {"formula": "LiGaI4", "space_group": "P2_1/c", "share_of_atoms": 0.5, "formation_energy_eV_per_atom": -0.845, "structure_is_from": "the Materials Project"}], "energy_above_that_mixture_meV_per_atom": 2}, "notes_on_the_results": {"notes": ["Through its 6 I, Li shares corners with 6 Ga. Through its 4 I, Ga shares corners with 3 Li. That count leaves out Cs.", "No moments survive from a start with parallel spins.", "The band gap is indirect, from Γ to a point near k = (0.33, 0.31, 0.72). The least direct gap lies at a point near k = (0.3, 0.32, 1.31). Here k is in the reciprocal axes of the conventional cell."], "on_the_method": {"known_error": "On compounds with a large volume per atom in our tests, it missed measured formation enthalpies by 0.06 eV per atom and volumes by 1.7% on average. Its competing phases and elements may have used any of our builds. Put on one zero, their energies agreed within 0.13 meV per atom in nine of ten, but about one magnetic run in fifty ended in another state."}}, "run_times": {"relaxation_and_ground_state": ["The learned potential PET-MAD, first guess at the structure, which DFT may not use (12 atoms): 11 s on 4 vCPUs (Intel Xeon).", "Our DFT code, r²SCAN+rVV10 single point, 2 runs (12 atoms): 14 s (16 k-points) and 19 s (25 k-points, spin-polarised) on 4 vCPUs (Intel Xeon).", "Our DFT code, r²SCAN+rVV10 relaxation, 2 runs (12 atoms): 11 s (81 k-points, 2 steps) and 13 s (25 k-points, 6 steps) on 16 vCPUs (Intel Xeon).", "Our DFT code, r²SCAN+rVV10 single point with band energies, 3 runs (12 atoms, 25 k-points): from 13 s (bands at 51 k-points) to 25 s (bands at 55 k-points) on 16 vCPUs (Intel Xeon), summing to 51 s.", "Our DFT code, r²SCAN+rVV10+SOC single point with band energies, 2 runs (12 atoms, 16 k-points): 16 s (with a search for the band edges over many further k-points) and 20 s (bands at 10 k-points) on 16 vCPUs (Intel Xeon).", "Together these used 33 vCPU-minutes."]}}